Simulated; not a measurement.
{"formula": "C15H11F3N2O2Pd", "space_group": "Cc", "property": "effective masses", "method": {"name": "r²SCAN+rVV10 without spin–orbit coupling or phonons, as the bare bands' conductivity masses, averaged over each edge's carriers at 300 K", "program": "The DFT code and BoltzTraP2 26.3.1"}, "notes": ["A carrier's mass is the harmonic mean over directions.", "The distance to the next band is the least at one k-point, among the states within 0.1 eV of the edge.", "Values are capped at 50 mₑ. A heavier mass is only rough, and the interpolation's noise can make it far too light.", "Coordinates of k are in the reciprocal axes of the conventional cell.", "The remaining notes are on the crystal's structure and ground state.", "In a crystal of molecules, the gap in r²SCAN+rVV10 was typically 35 to 45% narrower than by G₀W₀ in our tests."], "caution": "Some of these results are doubtful; see the notes after them.", "structure": {"cell": {"a": 22.145, "b": 4.59, "c": 14.1, "beta": 99.25}, "sites": [["N", "4a", -0.0009, 0.1176, -0.0028], ["N", "4a", 0.0815, 0.3384, 0.3375], ["H", "4a", 0.023, 0.3969, 0.6673], ["H", "4a", 0.0771, 0.0951, 0.561], ["H", "4a", 0.1382, 0.1423, 0.715], ["H", "4a", 0.1754, 0.1556, 0.8364], ["H", "4a", 0.1958, 0.1185, 0.2564], ["H", "4a", 0.284, 0.1917, 0.8019], ["H", "4a", 0.3172, 0.1809, 0.4267], ["H", "4a", 0.3554, 0.5128, 0.037], ["H", "4a", 0.3601, 0.4403, 0.7216], ["H", "4a", 0.4095, 0.1625, 0.1559], ["H", "4a", 0.4698, 0.3248, 0.7631], ["Pd", "4a", 0.0412, 0.3841, 0.916], ["C", "4a", 0.0283, 0.075, 0.5594], ["C", "4a", 0.1146, 0.1822, 0.308], ["C", "4a", 0.1585, 0.011, 0.7764], ["C", "4a", 0.1589, 0.3361, 0.0528], ["C", "4a", 0.228, 0.2562, 0.0681], ["C", "4a", 0.3319, 0.135, 0.8206], ["C", "4a", 0.3507, 0.073, 0.3906], ["C", "4a", 0.375, 0.2751, 0.775], ["C", "4a", 0.4044, 0.4863, 0.0448], ["C", "4a", 0.4128, 0.1407, 0.4146], ["C", "4a", 0.4347, 0.2907, 0.1108], ["C", "4a", 0.4373, 0.3515, 0.4874], ["C", "4a", 0.4371, 0.2091, 0.7986], ["C", "4a", 0.4566, -0.0001, 0.3681], ["C", "4a", 0.4976, 0.2576, 0.1183], ["O", "4a", 0.1322, 0.243, 0.9724], ["O", "4a", 0.1386, 0.4691, 0.1163], ["F", "4a", 0.2363, -0.0347, 0.0725], ["F", "4a", 0.2545, 0.3542, 0.9943], ["F", "4a", 0.2594, 0.369, 0.149]], "relaxed_in": "r²SCAN+rVV10", "starting_structure": "a measured one from the Crystallography Open Database"}, "values": {"electron_mass_mₑ": 2.8, "electron_masses_by_direction_mₑ": {"along b": 1.1, "along c": 5.2, "normal to the bc plane": "over 50"}, "electron_density_of_states_mass_mₑ": 4.1, "effective_density_of_conduction_states_at_300_K_per_cm3": 2.1e+20, "conduction_bottom_at": "Γ", "distance_to_the_next_conduction_band_eV": 0.0, "hole_mass_mₑ": 4.1, "hole_masses_by_direction_mₑ": {"along b": 1.5, "along c": 17, "normal to the bc plane": "over 50"}, "hole_density_of_states_mass_mₑ": 7.8, "effective_density_of_valence_states_at_300_K_per_cm3": 5.4e+20, "valence_top_at": "near k = (0.33, 0.47, 0)", "distance_to_the_next_valence_band_eV": 0.0}, "ground_state": {"method": "r²SCAN+rVV10", "program": "dft", "energy_above_hull_meV_per_atom": 303, "magnetic_order": "none"}, "notes_on_the_results": {"notes": ["Electrons, whose edge lies at Γ: 1.12 mₑ along b, 5.22 along c and 430 normal to the bc plane, with a harmonic mean of 2.76. Their density-of-states mass, with all bands and valleys, is 4.12 mₑ. At the edge's own wavevector, the next band lies 0.11 eV higher. Among the states within 0.1 eV of the edge, that vertical distance falls to zero.", "Holes, whose edge lies at a point near k = (0.33, 0.47, 0): 1.47 mₑ along b, 17.0 along c and over 2600 normal to the bc plane, with a harmonic mean of 4.07. Their density-of-states mass, with all bands and valleys, is 7.76 mₑ. At the edge's own wavevector, the next band lies 0.03 eV lower. Among the states within 0.1 eV of the edge, that vertical distance falls to zero.", "The remaining notes are on the crystal's structure and ground state.", "The crystal's relaxation moved far from the starting structure.", "Its volume ends 7% smaller than in the measured structure from which it began. The calculation leaves out thermal and zero-point expansion."], "on_the_method": {"known_error": "We have no test on crystals of molecules or on bands as narrow as its holes', whose masses depend strongly on the functional, and whose real carriers often hop as small polarons."}}, "run_times": {"this_property": ["r²SCAN+rVV10 single point with band energies, 6 runs (68 atoms, 15 k-points): from 20 s (bands at 1 k-point) to 4.2 min (bands at 320 k-points) on 16 vCPUs, summing to 12 min.", "BoltzTraP2, band interpolation and Boltzmann transport (68 atoms, 6 bands, 394 irreducible k-points): 3 s on 4 vCPUs (AMD EPYC).", "Together these used 3.3 vCPU-hours."]}}